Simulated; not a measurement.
{"series": "Pt(CO)* → Pt* + CO*, on the clean faces of conductors", "what_changes": "the face", "about": "These values are gathered from the members' own records, and the series may have further members that aren't given here. A pair of members is compared in the methods that have both. The methods disagree on it if two put it in opposite orders, each by more than any stated margin, and it's otherwise too close to tell if one is within that margin. Signs are counted likewise. A percentage is null where the mean size is within the margin. Agreement between methods doesn't show that they're right.", "quantities": [{"quantity": "the reaction's energy, in eV", "methods_and_checks": ["Plane-wave PAW DFT. rev-vdW-DF2 made the structures and vibrations, from starts that learned potentials proposed, and r²SCAN+rVV10, optB88-vdW and RPBE are single points on those structures. optB88-vdW is close kin to rev-vdW-DF2, so their agreement shows little, and RPBE has no dispersion, so it binds large fragments too weakly. A star marks what is adsorbed. Each fragment is alone in its cell on a clean face, where a film that grows is crowded and rough. Energies are electronic, with no zero-point energy unless they say so. Against 9 binding energies of H, O and small molecules on Ru, Rh and Ir, derived from measurements, the mean absolute error was 0.33 eV (29% of the mean size) in rev-vdW-DF2, 0.49 (43%) in r²SCAN+rVV10, 0.33 (29%) in optB88-vdW and 0.29 (25%) in RPBE. In rev-vdW-DF2, all of them were too strong. RPBE's error is mostly that of NH₃ and two alkanes, which it binds too weakly or not at all. In rev-vdW-DF2, 7 differences between them of over 0.2 eV (0.61 on average) were 25% off, and 100% had the right sign. So rev-vdW-DF2 missed our pass mark (0.2 eV and 25%, with differences under 50% off and 85% right in sign). Trends between faces are barely tested. No measured case had a halogen, a precursor or a large ligand, or was on Mo or a compound. In all 26 whole reactions that were checked against tabulated enthalpies (of metal halides, carbonyls and RuO₄), all four methods put the way from the gaseous precursor to the film too far uphill, by a mean 1.6 to 1.9 eV a molecule (47% to 57% of the mean size). Their spread doesn't show this error, and how it's shared among the steps is unknown."], "members": [{"member": "Pt(111)", "rev-vdW-DF2": 0.27, "r²SCAN+rVV10": 0.17, "optB88-vdW": 0.33, "RPBE": 0.54}, {"member": "PtSi(011)", "rev-vdW-DF2": 1.42, "r²SCAN+rVV10": 1.51, "optB88-vdW": 1.4, "RPBE": 1.72}], "agreement": {"margin": 0.05, "all methods but RPBE": {"on_each_member's_sign": {"agree": 2, "disagree": 0}, "on_each_pair's_order": {"agree": 1, "disagree": 0}}, "all methods": {"on_each_member's_sign": {"agree": 2, "disagree": 0}, "on_each_pair's_order": {"agree": 1, "disagree": 0}}, "r²SCAN+rVV10 against rev-vdW-DF2": {"on_each_member's_sign": {"agree": 2, "disagree": 0}, "on_each_pair's_order": {"agree": 1, "disagree": 0}, "mean_difference": -0.005, "mean_absolute_difference_as_percent_of_the_mean_size": 11.2, "mean_absolute_difference_in_changes_between_members_as_percent_of_their_mean_size": 16.5}, "optB88-vdW against rev-vdW-DF2": {"on_each_member's_sign": {"agree": 2, "disagree": 0}, "on_each_pair's_order": {"agree": 1, "disagree": 0}, "mean_difference": 0.02, "mean_absolute_difference_as_percent_of_the_mean_size": 4.7, "mean_absolute_difference_in_changes_between_members_as_percent_of_their_mean_size": 7.0}, "RPBE against rev-vdW-DF2": {"on_each_member's_sign": {"agree": 2, "disagree": 0}, "on_each_pair's_order": {"agree": 1, "disagree": 0}, "mean_difference": 0.285, "mean_absolute_difference_as_percent_of_the_mean_size": 33.7, "mean_absolute_difference_in_changes_between_members_as_percent_of_their_mean_size": 2.6}}}, {"quantity": "the barrier, as the rise from the reactants to the highest of them, the top and the products, in eV", "methods_and_checks": ["Plane-wave PAW DFT. rev-vdW-DF2 made the structures and vibrations, from starts that learned potentials proposed, and r²SCAN+rVV10, optB88-vdW and RPBE are single points on those structures. optB88-vdW is close kin to rev-vdW-DF2, so their agreement shows little, and RPBE has no dispersion, so it binds large fragments too weakly. A star marks what is adsorbed. Each fragment is alone in its cell on a clean face, where a film that grows is crowded and rough. Energies are electronic, with no zero-point energy unless they say so. Against 15 barriers of small molecules on Ru, Rh, Ir and NiAl, derived from measurements (three are those of functionals that match molecular beams, one of them RPBE), the mean absolute error was 0.41 eV (46% of the mean size) in rev-vdW-DF2, 0.50 (55%) in r²SCAN+rVV10, 0.35 (39%) in optB88-vdW and 0.16 (18%) in RPBE. On average rev-vdW-DF2 put the 7 from the gas 0.56 eV (77%) too low, the 5 splittings on the surface 0.29 eV (31%) too low and the 3 recombinations 0.28 eV (22%) too high. In rev-vdW-DF2, 29 differences between them of over 0.2 eV (0.87 on average) were 58% off, and 86% had the right sign. So rev-vdW-DF2 missed our pass mark (0.2 eV and 25%, with differences under 50% off and 85% right in sign). RPBE met it. Trends between faces are barely tested. No measured case had a halogen, a precursor or a large ligand, or was on Mo or a silicide. In all 26 whole reactions that were checked against tabulated enthalpies (of metal halides, carbonyls and RuO₄), all four methods put the way from the gaseous precursor to the film too far uphill, by a mean 1.6 to 1.9 eV a molecule (47% to 57% of the mean size). Their spread doesn't show this error, and how it's shared among the steps is unknown."], "members": [{"member": "Pt(111)", "rev-vdW-DF2": 0.58, "r²SCAN+rVV10": 0.49, "optB88-vdW": 0.62, "RPBE": 0.84}, {"member": "PtSi(011)", "rev-vdW-DF2": 1.52, "r²SCAN+rVV10": 1.63, "optB88-vdW": 1.51, "RPBE": 1.84}], "agreement": {"margin": 0.05, "all methods but RPBE": {"on_each_member's_sign": {"agree": 2, "disagree": 0}, "on_each_pair's_order": {"agree": 1, "disagree": 0}}, "all methods": {"on_each_member's_sign": {"agree": 2, "disagree": 0}, "on_each_pair's_order": {"agree": 1, "disagree": 0}}, "r²SCAN+rVV10 against rev-vdW-DF2": {"on_each_member's_sign": {"agree": 2, "disagree": 0}, "on_each_pair's_order": {"agree": 1, "disagree": 0}, "mean_difference": 0.01, "mean_absolute_difference_as_percent_of_the_mean_size": 9.5, "mean_absolute_difference_in_changes_between_members_as_percent_of_their_mean_size": 21.3}, "optB88-vdW against rev-vdW-DF2": {"on_each_member's_sign": {"agree": 2, "disagree": 0}, "on_each_pair's_order": {"agree": 1, "disagree": 0}, "mean_difference": 0.015, "mean_absolute_difference_as_percent_of_the_mean_size": 2.4, "mean_absolute_difference_in_changes_between_members_as_percent_of_their_mean_size": 5.3}, "RPBE against rev-vdW-DF2": {"on_each_member's_sign": {"agree": 2, "disagree": 0}, "on_each_pair's_order": {"agree": 1, "disagree": 0}, "mean_difference": 0.29, "mean_absolute_difference_as_percent_of_the_mean_size": 27.6, "mean_absolute_difference_in_changes_between_members_as_percent_of_their_mean_size": 6.4}}}]}